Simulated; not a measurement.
{"formula": "Mg2PtSn2", "space_group": "P-1", "property": "plasma frequency and Fermi velocity", "method": {"name": "r²SCAN", "program": "The DFT code and BoltzTraP2 26.3.1", "known_error": "In our tests on 28 metals, its plasma frequencies missed the measured ones by 13% in the median and were mostly too high, most of all in the magnets Fe and FeSn, at 1.7 and 2.6 times the measured."}, "notes": ["BoltzTraP2 interpolated the bands from 12100 irreducible k-points. The sums over the Fermi surface are at 300 K, without spin–orbit coupling. The plasma frequency is Drude's, unscreened. All electrons are taken to have one mean free path λ, which isn't calculated. Correlations that make electrons heavier are left out.", "The remaining notes are on the crystal's structure and ground state.", "The crystal's structure is within 0.1 Å of space group C2/m.", "r²SCAN puts grey tin, the reference for Sn, about 0.1 eV per atom too far below white tin, the metal (against the real difference in Mehl et al., arXiv:2010.07168). So a metal's formation energy can be about 0.1 eV too high for each Sn atom, as our fit to measured intermetallics also finds, with a wide scatter. That changes its energy above the hull only where elemental Sn is a competing phase."], "structure": {"cell": {"a": 4.21, "b": 5.307, "c": 10.962, "alpha": 89.9, "beta": 79.14, "gamma": 66.6}, "sites": [["Mg", "2i", 0.0318, 0.2787, 0.1521], ["Mg", "2i", 0.3296, 0.1458, 0.6989], ["Pt", "2i", 0.3762, 0.4272, 0.3168], ["Sn", "2i", 0.1127, 0.7279, 0.5479], ["Sn", "2i", 0.3463, 0.6966, 0.1045]], "relaxed_in": "r²SCAN", "starting_structure": "a guess, made by putting other elements into a known structure and scaling its cell"}, "values": {"plasma_frequency_eV": 4.44, "rms_fermi_velocity_1e5_m_per_s": 6.85, "resistivity_times_mean_free_path_1e-16_ohm_m2": 18.8, "lowest_plasma_frequency_eV": 3.39, "highest_plasma_frequency_eV": 5.19, "resistivity_times_mean_free_path_along_best_axis_1e-16_ohm_m2": 15.1, "resistivity_times_mean_free_path_along_worst_axis_1e-16_ohm_m2": 27.6}, "ground_state": {"method": "r²SCAN", "program": "dft", "energy_above_hull_meV_per_atom": 81, "magnetic_order": "none"}, "notes_on_the_results": {"notes": ["The plasma frequency is 5.19 eV along a, 4.54 normal to the ab plane and 3.39 at 5° from the normal to the ac plane, with a root mean square of 4.44. On their own k-mesh, these sums have 0.35 states per eV and atom at the Fermi level.", "The resistivity times λ is 15.1 × 10⁻¹⁶ Ω m² along a, 17.4 at 4° from the normal to the ab plane and 27.6 at 8° from the normal to the ac plane, with a harmonic mean of 18.8."]}, "run_times": {"this_property": ["r²SCAN single point with band energies, 17 runs (10 atoms, 240 k-points): from 11 s (bands at 320 k-points) to 56 s (bands at 1,334 k-points) on 16 vCPUs, summing to 9.2 min.", "BoltzTraP2, band interpolation and Boltzmann transport, 3 runs (10 atoms, 6 bands): from 6 s (182 irreducible k-points) to 12 s (1,310 irreducible k-points) on 4 vCPUs (Intel Xeon), summing to 25 s.", "BoltzTraP2, band interpolation and Boltzmann transport, 2 runs (10 atoms, 6 bands): 2.1 min (4,002 irreducible k-points) and 6.5 min (12,100 irreducible k-points) on 32 vCPUs.", "Together these used 7.1 vCPU-hours."]}}